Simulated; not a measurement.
{"formula": "PbGa2Sb2O7", "space_group": "R32", "property": "effective masses", "method": {"name": "r²SCAN without spin–orbit coupling or phonons, as the bare bands' conductivity masses, averaged over each edge's carriers at 300 K", "program": "The DFT code and BoltzTraP2 26.3.1", "known_error": "In our tests against HSE06 with spin–orbit coupling, r²SCAN's mean masses were 8% off for the electrons of 12 semiconductors and 13% off for the holes of nine, which were mostly too light."}, "notes": ["A carrier's mass is the harmonic mean over directions.", "The distance to the next band is the least at one k-point, among the states within 0.1 eV of the edge.", "Spin–orbit coupling on its heavy atoms can change the masses markedly.", "Values are capped at 50 mₑ. A heavier mass is only rough, and the interpolation's noise can make it far too light.", "Coordinates of k are in the reciprocal axes of the conventional cell.", "The remaining notes are on the crystal's structure and ground state.", "The gap in r²SCAN is typically 20 to 30% too narrow, by our tests."], "values": {"electron_mass_mₑ": 0.96, "electron_masses_by_direction_mₑ": {"in the ab plane": 0.64, "along c": "over 50"}, "electron_density_of_states_mass_mₑ": 3.6, "effective_density_of_conduction_states_at_300_K_per_cm3": 1.7e+20, "conduction_bottom_at": "near k = (0.33, 0.33, 0.25)", "distance_to_the_next_conduction_band_eV": 0.88, "hole_mass_mₑ": 0.94, "hole_masses_by_direction_mₑ": {"in the ab plane": 1.2, "along c": 0.68}, "hole_density_of_states_mass_mₑ": 0.94, "effective_density_of_valence_states_at_300_K_per_cm3": 2.3e+19, "valence_top_at": "zone-boundary point k = (0, 0, 1.5)", "distance_to_the_next_valence_band_eV": 0.88}, "structure": {"cell": {"a": 5.452, "c": 23.864}, "sites": [["Pb", "3a", 0, 0, 0], ["Ga", "6c", 0, 0, 0.4247], ["Sb", "6c", 0, 0, 0.2231], ["O", "3b", 0, 0, 0.5], ["O", "18f", 0.0102, 0.6234, 0.9342]], "relaxed_in": "r²SCAN", "starting_structure": "a calculated one, made by putting other elements into a structure from the Materials Project or the Crystallography Open Database and relaxing it with the learned potential PET-OMat"}, "ground_state": {"method": "r²SCAN", "program": "dft", "energy_above_hull_meV_per_atom": 48, "magnetic_order": "none"}, "notes_on_the_results": {"notes": ["Electrons, whose edge lies at a point near k = (0.33, 0.33, 0.25): 0.64 mₑ in the ab plane and 3700 along c, with a harmonic mean of 0.96. Their density-of-states mass, with all bands and valleys, is 3.57 mₑ. At the edge's own wavevector, the next band lies 1.20 eV higher. Among the states within 0.1 eV of the edge, that vertical distance falls to about 0.88 eV."]}, "run_times": {"this_property": ["r²SCAN single point with band energies, 2 runs (12 atoms, 49 k-points): 9 s (bands at 1 k-point) and 20 s (bands at 35 k-points) on 4 vCPUs (Intel Xeon).", "r²SCAN single point with band energies, 4 runs (12 atoms, 49 k-points): from 8 s (bands at 182 k-points) to 26 s (bands at 320 k-points) on 16 vCPUs, summing to 61 s.", "BoltzTraP2, band interpolation and Boltzmann transport (12 atoms, 2 bands, 401 irreducible k-points): 3 s on 4 vCPUs (AMD EPYC).", "Together these used 18 vCPU-minutes."]}}